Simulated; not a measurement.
{"formula": "K3Fe2Cl9", "space_group": "P-3m1", "property": "effective masses", "method": {"name": "r²SCAN+U+rVV10 without spin–orbit coupling or phonons, as the bare bands' conductivity masses, averaged over each edge's carriers at 300 K", "program": "The DFT code and BoltzTraP2 26.3.1"}, "notes": ["A carrier's mass is the harmonic mean over directions.", "The distance to the next band is the least at one k-point, among the states within 0.1 eV of the edge.", "The moments are held in their order, which a real crystal may have lost at 300 K. Another order, even of nearly the same energy, can halve or double a heavy mass.", "These masses can depend strongly on the U, and with the same U two codes differed by a quarter in one of our tests. Real carriers in such a crystal may hop as small polarons, which are left out.", "The remaining notes are on the crystal's structure and ground state.", "In our tests on five chlorides and bromides, the gap in r²SCAN with a U was up to 1.5 eV too narrow.", "r²SCAN+U+rVV10 can choose the wrong magnetic order, or give one to a crystal that really has none."], "caution": "Some of these results are doubtful; see the notes after them.", "values": {"electron_mass_mₑ": 3.2, "electron_masses_by_direction_mₑ": {"in the ab plane": 2.3, "along c": 16}, "electron_density_of_states_mass_mₑ": 5.8, "effective_density_of_conduction_states_at_300_K_per_cm3": 3.5e+20, "conduction_bottom_at": "L", "distance_to_the_next_conduction_band_of_its_spin_eV": 0.05, "hole_mass_mₑ": 2.5, "hole_masses_by_direction_mₑ": {"in the ab plane": 2.1, "along c": 4.0}, "hole_density_of_states_mass_mₑ": 7.4, "effective_density_of_valence_states_at_300_K_per_cm3": 5e+20, "valence_top_at": "A", "distance_to_the_next_valence_band_of_its_spin_eV": 0.0}, "structure": {"cell": {"a": 6.837, "c": 8.457}, "sites": [["K", "1a", 0, 0, 0], ["K", "2d", "1/3", "2/3", 0.344], ["Fe", "2d", "1/3", "2/3", 0.8145], ["Cl", "3e", 0.5, 0, 0], ["Cl", "6i", 0.1689, 0.8311, 0.6748]], "relaxed_in": "r²SCAN+U+rVV10 (U = 2.5 eV on Fe)", "starting_structure": "a calculated one from the Alexandria database"}, "ground_state": {"method": "r²SCAN+U+rVV10", "program": "dft", "energy_above_hull_meV_per_atom": 2, "magnetic_order": "antiferromagnetic"}, "notes_on_the_results": {"notes": ["Two bands of one spin meet at the valence top, to within 5 meV.", "HSE06 puts the conduction bottom at A, so the electrons' masses may differ from these."], "on_the_method": {"known_error": "We have no test on magnets or on bands as narrow as its electrons', whose masses depend strongly on the functional and the U, and whose real carriers often hop as small polarons."}}, "run_times": {"this_property": ["r²SCAN+U+rVV10 single point with band energies, 6 runs (14 atoms, 144 k-points, spin-polarised): from 12 s (bands at 17 k-points) to 2.3 min (bands at 320 k-points) on 16 vCPUs, summing to 5.8 min.", "BoltzTraP2, band interpolation and Boltzmann transport (14 atoms, 24 bands, 400 irreducible k-points): 15 s on 4 vCPUs (AMD EPYC).", "Together these used 94 vCPU-minutes."]}}